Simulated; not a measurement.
{"formula": "As2Te3O11", "space_group": "P-1", "property": "large polarons", "method": {"name": "r²SCAN+rVV10, by Fröhlich's model and Feynman's solution of it, from the band masses, the Born charges and the vibrations at Γ, with the response to a field in r²SCAN", "program": "dft", "known_error": "In our tests on six simple semiconductors and halides, the electrons' coupling lay within 20% of the value that follows from measurements in five (listed by Devreese, arXiv:cond-mat/0004497) and was half of it in CuCl (whose measured phonon we took from memory), and holes, edges of d or f bands and compounds of Pb, Bi or Po weren't tested."}, "notes": ["Spin–orbit coupling is left out. Where an edge is made of the levels of As or Te, other than s levels, it can change that carrier's mass severalfold, and the other values change with the mass.", "Masses are in electron masses, at the polar phonons' energy from each band edge, and α is the Fröhlich coupling. The model leaves out short-range forces, which can trap a carrier whatever its α.", "Here k is in the reciprocal vectors of the cell that is given.", "The remaining notes are on the crystal's structure and ground state.", "The gap in r²SCAN+rVV10 is typically 20 to 30% too narrow, by our tests."], "values": {"electron_frohlich_coupling": 3.22, "electron_polaron_binding_meV": 195, "electron_polaron_mass_m_e": 2.5, "hole_frohlich_coupling": 4.21, "hole_polaron_binding_meV": 259, "hole_polaron_mass_m_e": 7.1, "mean_longitudinal_polar_phonon_meV": 58}, "structure": {"cell": {"a": 6.539, "b": 7.63, "c": 10.301, "alpha": 68.09, "beta": 82.15, "gamma": 77}, "sites": [["As", "2i", 0.1869, 0.096, 0.1122], ["As", "2i", 0.3082, 0.3871, 0.3912], ["Te", "2i", 0.1843, 0.7559, 0.5182], ["Te", "2i", 0.2721, 0.6022, 0.8474], ["Te", "2i", 0.2888, 0.0445, 0.7941], ["O", "2i", 0.0308, 0.9323, 0.1516], ["O", "2i", 0.0543, 0.3113, 0.1167], ["O", "2i", 0.153, 0.2222, 0.4419], ["O", "2i", 0.1684, 0.5978, 0.4031], ["O", "2i", 0.2059, 0.5322, 0.6834], ["O", "2i", 0.2416, 0.8473, 0.6893], ["O", "2i", 0.2996, 0.1491, 0.9454], ["O", "2i", 0.3298, 0.7923, 0.9303], ["O", "2i", 0.3756, 0.9963, 0.2284], ["O", "2i", 0.4086, 0.4332, 0.2249], ["O", "2i", 0.4952, 0.2972, 0.5115]], "relaxed_in": "r²SCAN+rVV10", "starting_structure": "a calculated one from the Materials Project"}, "ground_state": {"method": "r²SCAN+rVV10", "program": "dft", "energy_above_hull_meV_per_atom": 0, "magnetic_order": "none"}, "notes_on_the_results": {"notes": ["ε∞ is 3.97 and ε₀ is 16.6, and 1/ε∞ − 1/ε₀, as a mean over directions, is 0.184. The longitudinal polar modes that screen most lie between 25 and 110 meV. One mean stands for them only roughly.", "Electrons, at a point near k = (0.47, 0.56, 0.08): the conductivity mass is 1.1, and α uses ⟨√m⟩² = 1.2. Summed over the polar modes, α is 3.22, and with a mean phonon of 58 meV the length √(ħ/2mω) is 7.3 Å. The polaron is bound by 195 meV, and its mass is 2.5. With the band's anisotropy, the coupling adds to the polaron's mass, to first order, as α = 3.93 would in a round band. By direction and band, the masses run from about 0.52 to 3.0 or more, so one mass stands for them only roughly.", "Holes, at a point near k = (0.34, 0.51, 0.07): the conductivity mass is 2.3, and α uses ⟨√m⟩² = 2.1. Summed over the polar modes, α is 4.21, and with a mean phonon of 58 meV the length √(ħ/2mω) is 5.6 Å. The polaron is bound by 259 meV, and its mass is 7.1. With the band's anisotropy, the coupling adds to the polaron's mass, to first order, as α = 4.68 would in a round band. By direction and band, the masses run from about 1.2 to 5.0 or more, so one mass stands for them only roughly. So heavy a carrier, with so short a length, may really be a small polaron, which this model doesn't describe. The band is no ellipsoid, and by a rough estimate its warping could change the polaron's mass by a tenth to a fifth.", "Each band within 0.12 eV of an edge is calculated out to 0.4 Å⁻¹ from it, and interpolated smoothly between the calculated directions. The conductivity mass is from the carriers' mean squared speed in those bands, by Boltzmann's weights. Their kT is set to two fifths of the phonons' energy, so that a parabolic band's current would be carried at that energy.", "For the coupling and the range of masses, a band is taken as a parabola in each direction, which understates α and the polaron's mass where it flattens further out. Where it doesn't reach the phonons' energy, the parabola is fitted where it comes nearest to that, and is rough. In the coupling, a split-off band counts by its Boltzmann factor at 300 K, or is left out if it's over 0.04 eV away and flat in some direction. A polaron's mass is the conductivity mass times the factor that Feynman's whole solution gives for the ellipsoid that best fits its band."]}, "run_times": {"this_property": ["r²SCAN+rVV10 finite-difference Γ-point phonons with their ground state (32 atoms, 24 k-points): 11 min on 16 vCPUs (AMD EPYC).", "r²SCAN DFPT permittivity and Born charges with their ground state (32 atoms, 24 k-points, further k-points of its own for the field's response): 39 s on 16 vCPUs (AMD EPYC).", "r²SCAN+rVV10 single point with band energies, 4 runs (32 atoms, 24 k-points): from 9 s (bands at 1 k-point) to 72 s (bands at 393 k-points) on 16 vCPUs (AMD EPYC), summing to 2.5 min.", "Together these used 3.7 vCPU-hours."]}}